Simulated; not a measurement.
{"step": "AlH(CH3)I* → Al(CH3)I* + H*", "face": "η₂-CuAl(001)", "about": "Part of a network of reactions for the thermal atomic layer deposition of CuAl on itself. The slab was cut from the crystal at rev-vdW-DF2's lattice (a = 12.064, b = 4.085, c = 6.914 Å), and is 11.3 Å thick, with its lowest 70% of atoms held and Al and Cu outermost. That cell is monoclinic, with β = 124.9°. In rev-vdW-DF2 it had the lowest surface energy of 43 endings of 6 low-index faces that aren't polar, each in its smallest cell, at chemical potentials midway between those of the film's equilibria with its two neighbouring solids. In rev-vdW-DF2's tests of this slab with Cl, CO and an adatom, a finer k-mesh than the energies' moved an energy of adsorption by up to 0.02 eV (1.6%), a wider cell (where the site was the same) by 0.01 eV (1.1%), and more held layers by 0.05 eV (3.6%), where the percentages are of those energies' mean size. The film is taken to be this form of the crystal, though it may grow in another, or be amorphous.", "method": "Plane-wave PAW DFT in our DFT code. rev-vdW-DF2 made the structures and vibrations, from starts that learned potentials proposed, and r²SCAN+rVV10, optB88-vdW and RPBE are single points on those structures. optB88-vdW is close kin to rev-vdW-DF2, so their agreement shows little, and RPBE has no dispersion, so it binds large fragments too weakly. A star marks what is adsorbed. Each fragment is alone in its cell on a clean face, where a film that grows is crowded and rough. Energies are electronic, with no zero-point energy unless they say so. The slab is Al60Cu55, with its lowest 80 atoms held, in a cell of 1.23 nm² by 30 Å, with a dipole correction. Its k-mesh is 2×2 shifted for structures and 3×3 shifted for energies, which are extrapolated from a Gaussian smearing of 0.2 eV. Each energy had a search for lower electronic states. rev-vdW-DF2's also tested for a magnet, and the other methods have spin only where it found one. Wavenumbers are with the slab held still, so by the reduced mass the stretch of a bond to one of its atoms is too low, by up to about half where that atom is much the lighter. Reactants and products are each at their lowest found, and apart, from runs that aren't among those timed here. Free molecules and solids were relaxed in rev-vdW-DF2 too, in cells and meshes of their own, and each method has one cutoff for them and the slab. Atoms count as bonded within 1.22 times the sum of their covalent radii plus 0.1 Å, and hollows of different stacking aren't told apart.", "search": "The learned potential PET-MAD began 18 scans and 40 guesses with the bonds half made, and refined the lowest, which it also tried at 24 other places. Another learned potential climbed from 32 copies of the lowest tops. DFT tried 4 of the lowest paths, and a lower one may exist. Moves between sites and conformers are taken to be faster than the step. One calculator jumped between all these structures, which is the likely cause of any warning on its trajectory's energy.", "known_errors": ["Against 15 barriers of small molecules on Ru, Rh, Ir and NiAl, derived from measurements (three are those of functionals that match molecular beams, one of them RPBE), the mean absolute error was 0.41 eV (46% of the mean size) in rev-vdW-DF2, 0.50 (55%) in r²SCAN+rVV10, 0.35 (39%) in optB88-vdW and 0.16 (18%) in RPBE. On average rev-vdW-DF2 put the 7 from the gas 0.56 eV (77%) too low, the 5 splittings on the surface 0.29 eV (31%) too low and the 3 recombinations 0.28 eV (22%) too high. In rev-vdW-DF2, 29 differences between them of over 0.2 eV (0.87 on average) were 58% off, and 86% had the right sign. So rev-vdW-DF2 missed our pass mark (0.2 eV and 25%, with differences under 50% off and 85% right in sign). RPBE met it. Trends between faces are barely tested. No measured case had a halogen, a precursor or a large ligand, or was on Mo or a silicide.", "In all 26 whole reactions that were checked against tabulated enthalpies (of metal halides, carbonyls and RuO₄), all four methods put the way from the gaseous precursor to the film too far uphill, by a mean 1.6 to 1.9 eV a molecule (47% to 57% of the mean size). Their spread doesn't show this error, and how it's shared among the steps is unknown.", "A random 162 steps were searched again on PET-MAD alone, about three times as hard and from another seed. In rev-vdW-DF2 its top was over 0.1 eV lower (about 14% of a typical barrier) in 24, and that much higher in 11. Only 10 of the lower ones were converged saddles that lead to the products, and those were at most 0.5 eV lower.", "As a test of the program alone, VASP made r²SCAN+rVV10 single points on the same structures for 1099 steps of smaller fragments without spin. Its barriers differed from our DFT code's by a mean 0.004 eV (0.6% of their mean size), and by at most 0.03."], "outcome": "In DFT a rough band between a minimum of the reactants and one of the products showed no saddle above both, so the top is the highest minimum on it.", "top_above_the_reactants_eV": {"rev-vdW-DF2": 0.56, "r²SCAN+rVV10": 0.72, "optB88-vdW": 0.52, "RPBE": 0.54, "range": "0.20 eV, 34% of their mean size (0.20 eV without RPBE)"}, "top_above_the_free_molecule_eV": {"rev-vdW-DF2": -1.63, "r²SCAN+rVV10": -1.63, "optB88-vdW": -1.72, "RPBE": -0.9, "range": "0.82 eV, 56% of their mean size (0.09 eV without RPBE)", "signs": "agree"}, "reaction_energy_eV": {"rev-vdW-DF2": 0.34, "r²SCAN+rVV10": 0.49, "optB88-vdW": 0.3, "RPBE": 0.31, "range": "0.19 eV, 53% of their mean size (0.19 eV without RPBE)", "signs": "agree"}, "rates": {"about": "By transition-state theory, at kT/h over the highest in free energy of the top and the two sides, with no tunnelling, diffusion or count of equivalent paths. Where two fragments meet, a constant is per site, and is to be multiplied by both coverages. The adsorbate's atoms vibrate harmonically on a rigid slab, with imaginary modes and those under 50 cm⁻¹ raised to that, which understates the entropy of what is loosely bound.", "°C": [200, 300, 400], "forward": {"rev-vdW-DF2_zero_point_change_to_the_top_eV": -0.04, "rev-vdW-DF2_prefactor_over_the_top_at_300_°C_per_s": "6.1e+13", "log10_rate_constant_per_s": {"rev-vdW-DF2": [8.1, 9.2, 10.0], "r²SCAN+rVV10": [6.4, 7.8, 8.8], "optB88-vdW": [8.5, 9.5, 10.3], "RPBE": [8.3, 9.4, 10.1], "range": [2.1, 1.7, 1.5], "range_without_RPBE": [2.1, 1.7, 1.5]}}, "backward": {"rev-vdW-DF2_zero_point_change_to_the_top_eV": 0.0, "rev-vdW-DF2_prefactor_over_the_top_at_300_°C_per_s": "1.8e+13", "log10_rate_constant_per_s": {"rev-vdW-DF2": [10.8, 11.3, 11.7], "r²SCAN+rVV10": [10.7, 11.3, 11.6], "optB88-vdW": [10.8, 11.3, 11.7], "RPBE": [10.8, 11.3, 11.7], "range": [0.1, 0.0, 0.1], "range_without_RPBE": [0.1, 0.0, 0.1]}}, "from_the_gas": {"about": "Of an ideal gas that is trapped at every collision, and then either leaves or takes this step, on 15 sites a nm².", "collisions_per_site_and_s_at_10_Pa": [6200.0, 5600.0, 5200.0], "log10_chance_per_collision": {"rev-vdW-DF2": [0.0, 0.0, 0.0], "r²SCAN+rVV10": [0.0, 0.0, 0.0], "optB88-vdW": [0.0, 0.0, 0.0], "RPBE": [0.0, 0.0, 0.0], "range": [0.0, 0.0, 0.0], "range_without_RPBE": [0.0, 0.0, 0.0]}}}, "in_rev-vdW-DF2": {"apart": {"AlH(CH3)I*": "Al to 1 Al and 1 Cu; H to 1 Al; I to 1 Al", "Al(CH3)I*": "Al to 2 Al and 1 Cu; I to 1 Al", "H*": "H to 1 Al"}, "along_the_path": {"before": {"eV_against_the_top_on_the_structures_mesh": -0.43, "parting_Al1–H6_Å": 1.78, "bonded": "Al to 2 Al and 1 Cu; H to 1 Al; I to 1 Al"}, "top": {"eV_against_the_top_on_the_structures_mesh": 0.0, "parting_Al1–H6_Å": 3.63, "bonded": "Al to 2 Al and 1 Cu; H to 1 Al; I to 1 Al"}, "after": {"eV_against_the_top_on_the_structures_mesh": 0.0, "parting_Al1–H6_Å": 3.63, "bonded": "Al to 2 Al and 1 Cu; H to 1 Al; I to 1 Al"}}, "at_the_top": {"bonds_to_the_slab_Å": {"Al1–Cu(s)": [2.37], "Al1–Al(s)": [2.73, 3.14], "H6–Al(s)": [1.61], "I7–Al(s)": [2.83]}, "own_bonds_Å": {"Al1–C2": 1.96, "C2–H3": 1.1, "C2–H4": 1.1, "C2–H5": 1.1, "Al1–I7": 2.74}, "bader_charge_e": -0.58, "bader_charges_e": {"Al1": 1.57, "C2": -0.72, "H3": 0.02, "H4": 0.0, "H5": 0.01, "H6": -0.72, "I7": -0.74}, "work_function_eV": {"clean": 4.09, "with_it": 4.38}, "d_band_centre_of_the_bonded_atoms_when_clean_eV": -3.45, "largest_move_of_a_slab_atom_Å": 0.57, "wavenumbers_cm-1": "20 38 62 65 75 96 109 177 245 442 472 611 624 650 1159 1392 1393 1737 2937 3015 3025", "structure_Å": "Al1 0.00 0.00 2.11; C2 -0.83 -0.58 3.79; H3 -0.40 -1.55 4.09; H4 -1.91 -0.71 3.66; H5 -0.66 0.14 4.60; H6 0.60 -3.57 1.85; I7 2.58 0.74 2.69; Cu(s) -0.01 -0.76 -0.13; Al(s) 2.41 -0.52 0.17; Al(s) -1.04 1.61 0.17; Al(s) 0.89 -3.07 0.35"}}, "notes": ["Another path has a saddle in rev-vdW-DF2, at +0.22 eV from this top.", "No barrier was sought between the gas and its adsorbed state."], "run_times": ["a search for a fragment's poses with the learned potential PET-MAD (122 atoms): 690 s on 16 vCPUs (AMD EPYC).", "a search for a step's saddles with the learned potential PET-MAD (122 atoms): 1,363 s on 16 vCPUs (AMD EPYC).", "rev-vdW-DF2 search for a saddle and its ends in our DFT code, with the learned potential PET-MAD choosing the steps, 2 runs (122 atoms): 422 to 5,757 s each on 16 vCPUs (AMD EPYC, Intel Xeon).", "rev-vdW-DF2 relaxation of a slab in our DFT code (115 atoms): 109 s on 16 vCPUs (Intel Xeon).", "rev-vdW-DF2 single point on a slab in our DFT code, with a search for lower electronic states, 3 runs (115 to 122 atoms): 36 to 521 s each on 16 vCPUs (AMD EPYC).", "r²SCAN+rVV10 single point on a slab in our DFT code, with a search for lower electronic states, 2 runs (115 to 122 atoms): 228 to 332 s each on 16 vCPUs (AMD EPYC).", "optB88-vdW single point on a slab in our DFT code, with a search for lower electronic states, 2 runs (115 to 122 atoms): 135 to 281 s each on 16 vCPUs (Intel Xeon).", "RPBE single point on a slab in our DFT code, with a search for lower electronic states, 2 runs (115 to 122 atoms): 85 to 116 s each on 16 vCPUs (AMD EPYC, Intel Xeon).", "searches for saddles and their ends with a learned potential, and not DFT (122 atoms): 24 s on one shared H100.", "rev-vdW-DF2 force constants of an adsorbate by finite differences in our DFT code, 2 runs (122 atoms): 486 to 755 s each on 16 vCPUs (AMD EPYC, Intel Xeon)."]}